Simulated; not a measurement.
{"defect": "a vacancy of O", "place": "4.1 Å from the electrode's outer plane at interface 2, in the amorphous SiO₂", "stack": "amorphous HfO₂ and amorphous SiO₂ between TiN(001) electrodes with 1.7 more O per nm²", "series": ["A vacancy of O, in a stack of amorphous HfO₂ and amorphous SiO₂ between TiN(001) electrodes with 1.7 more O per nm², by its depth"], "model": "The clean cell has 311 atoms and an area of 116 Å², with sides of 10.8 and 10.8 Å. It repeats the electrode and the oxide with no vacuum, so it's a shorted capacitor with two interfaces, whose outer planes of metal are 23.0 Å apart. The amorphous HfO₂ lies at interface 1 and reaches 12.2 Å from it, and the amorphous SiO₂ at interface 2. The electrode is 5 atomic planes of rock-salt TiN(001). It has r²SCAN's lattice. The oxide has 2 O atoms beyond its formula for each interface. So thin a glass lies partly in layers along the electrodes. The clean stack has fields of its own, which a charged defect feels: its bands fall towards the boundary between the oxides from both sides, by about 1.2 eV through the SiO₂. The learned potential PET-MAD melted the oxide and cooled it over 19 ps to its bulk's density, with springs that kept the electrode whole, the silica fully bonded and the layers from mixing. r²SCAN took the lowest of 3 such stacks, tried 56 local disturbances on it (none of the last round lowered it by over 0.06 eV), and relaxed its atoms and period. It is one model, and a real interface has many structures. A barrier comes from a straight line through the oxide's inner potentials, extended towards the metal, though in a glass they can bend. ", "method": "Plane-wave PAW DFT, with waves that fade out about a cutoff of 510 eV and end at 561, a shifted 2×2×1 k-mesh and 0.2 eV of Gaussian smearing, extrapolated to none. The meta-GGA r²SCAN and the screened hybrid HSE06 each relaxed all the atoms, and the meta-GGA LAK is a single point on r²SCAN's structures. Each functional's last run had a search for lower electronic states, and a free spin unless a note says otherwise. A hybrid gives the oxide the widest gap of these, and is the least suited to the metal. The learned potential PET-MAD relaxed 15 starts at this site. r²SCAN relaxed 4 of the resulting forms and the unrelaxed site, and then the lowest with its ions moved as for a higher and a lower charge. HSE06 began from r²SCAN's lowest, from any near rival of another charge, from the unrelaxed site, and with those moves if a level lay near the Fermi level. Before r²SCAN's lowest form was chosen, another learned potential relaxed 64 distortions of the best so far, which gave no new form to try. The lattice is the clean stack's. Every formation energy includes r²SCAN's step to a 4×4×1 mesh, which is −0.00 eV. The oxide's band edges are its bulk's in the same functional, lined up by the potential at its inner atoms. A glass's lie in the tails of its bands. The cell is neutral, so any charge on the defect comes from the electrodes, whose Fermi level sets it. Every value is for this cell's 8.6 × 10¹³ defects per cm², with no correction to a lone defect. Inside the oxide that density favours smaller charges, lowers a positive defect's levels and raises a negative one's. No value has vibrations or temperature.", "known_errors": "Against 10 measured barriers for electrons, in stacks with stoichiometric interfaces, HSE06 was 1.34 eV off on average (42% of their size), mostly too low. That failed our check, as it did no better between like cases than predicting no change. Against 8 measured barriers for electrons, in stacks with oxidised interfaces, HSE06 was 0.80 eV off on average (25% of their size), mostly too low. That failed our check, as it did no better between like cases than predicting no change. A defect's shift of the barrier had the measured sign in 9 of 9 cases in HSE06, as a median over sites, though 7 of those medians were under 0.1 eV. No formation energy or size of a shift was checked. Where this model's barriers differ from a real gate's, a defect inside the oxide can take another charge there, and its energy differs by about its charge times that. In r²SCAN, doubling the cell's area (at one k-point) lowered the formation energies of charged defects inside the oxide by 0.07 to 0.21 eV in HfO₂ (four cases, averaging 3.5% of their mean size) and by 0.4 to 0.5 eV in SiO₂ (three, 23%). It moved two in amorphous Al₂O₃ by −0.1 and +0.7 eV, the second of which had rebuilt the small cell's glass, and two at an interface by up to 0.06 eV. A harder search, from other random starts, agreed within 0.02 eV in 22 of 23 sampled cases, and lowered one O vacancy in a glass by 1.4 eV (23%). Both used only PET-MAD. Further starts from another learned potential lowered 5 of 50 cases by over 0.1 eV, by a median of 0.4 eV (19%) and up to 4.8, and the method says whether this case had those. No search annealed, so a lower form can still be missed, above all in a glass.", "conventions": "A formation energy exchanges atoms with O₂ molecules. Edges and peaks count from the Fermi level, and the near atoms' places from the defect, with z rising through the oxide from interface 1 to 2. The barrier runs from the Fermi level to the oxide's conduction edge, and HSE06's is for its own relaxed stack. The bands' shift fades towards a far electrode because the two are shorted. The barrier's shift follows that of the bands back to the nearer interface, and a positive one raises the electrode's effective work function. A peak is one in the density of Kohn–Sham states on the oxide's atoms near the defect, between −5 and +2.8 eV, and isn't a charge transition level. An orbital of both spins that lay wholly on those atoms would count as two states. The energy of moving this site's O atom elsewhere is the vacancy's formation energy plus that of the O in its new place, in a separate cell with r²SCAN's structure, so the two don't interact. A negative scavenging energy means that the electrode's interior would take it. An O that is added at the interface often takes another's site and pushes that one along it or into the oxide, so its energy depends on this model's structure.", "the_site_in_the_clean_stack_in_r²SCAN": [{"atom": "O276", "bonds_angstrom": ["Si 1.63", "Si 1.63"], "bader_charge": -1.68}], "formation_energy_eV": {"HSE06": 5.64, "LAK": 5.69, "r²SCAN": 5.8}, "scavenging_energies_eV": {"between the electrode's inner atoms": {"HSE06": 7.27, "LAK": 7.43, "r²SCAN": 7.33}, "in a vacancy of N that the electrode already has": {"HSE06": 1.66, "LAK": 1.21, "r²SCAN": 1.22}}, "moving_its_O_to_the_nearer_interface_eV": {"HSE06": 3.24, "LAK": 2.93, "r²SCAN": 3.25}, "electron_barrier_of_the_clean_interface_eV": {"HSE06": 2.99, "LAK": 2.54, "r²SCAN": 2.8}, "shift_of_that_barrier_eV": {"HSE06": 0.11, "LAK": 0.1, "r²SCAN": 0.1}, "agreement_of_the_functionals": {"formation_energy": "the same sign in all, with a spread of 0.16 eV, or 3% of its mean size", "shift_of_the_barrier": "the same sign in all, with a spread of 0.01 eV, or 10% of its mean size"}, "relaxed_structure": {"HSE06": {"bonds_angstrom": {"Si257": {"O280": 1.6, "O254": 1.64, "O245": 1.66, "Si281": 2.4}, "Si281": {"O250": 1.61, "O292": 1.65, "O265": 1.67, "Si257": 2.4}}, "distances_across_the_vacancy_angstrom": {"Si257–Si281": {"now": 2.4, "clean": 2.88}}, "new_bonds_between_host_atoms_angstrom": {"Si257–Si281": 2.4}, "largest_move_of_a_host_atom_angstrom": {"within 5 Å": 0.44, "beyond": 0.22}, "near_atoms_angstrom": {"Si257": [-0.46, -0.41, -1.17], "Si281": [0.88, 1.26, -0.07], "O280": [-0.73, -1.99, -1.02], "O254": [-1.86, 0.38, -1.45], "O292": [0.13, 2.4, 0.85], "O250": [2.27, 0.97, 0.67], "O245": [0.42, -0.34, -2.57], "O265": [1.17, 1.89, -1.59], "Si293": [0.64, 1.21, -2.96], "Si242": [-0.04, -3.36, -1.54], "Si256": [-2.19, 1.5, -2.58], "O272": [-0.81, 1.81, -3.37], "O270": [1.52, -3.09, -1.98], "O278": [3.31, -0.9, 2.21], "Si251": [0.95, 3.79, 1.23], "Si253": [3.86, 1.43, 0.74], "O258": [-0.23, -4.28, -0.24]}}, "r²SCAN": {"bonds_angstrom": {"Si257": {"O280": 1.61, "O254": 1.64, "O245": 1.66, "Si281": 2.41}, "Si281": {"O250": 1.61, "O292": 1.65, "O265": 1.67, "Si257": 2.41}}, "distances_across_the_vacancy_angstrom": {"Si257–Si281": {"now": 2.41, "clean": 2.88}}, "new_bonds_between_host_atoms_angstrom": {"Si257–Si281": 2.41}, "largest_move_of_a_host_atom_angstrom": {"within 5 Å": 0.42, "beyond": 0.21}}}, "electrons": {"HSE06": {"oxide_edges_nearest_the_defect_in_the_clean_stack_eV": {"valence": -4.76, "conduction": 2.71}, "those_edges_as_the_layer_of_defects_shifts_them_eV": {"valence": -4.72, "conduction": 2.75}, "peaks_that_it_adds_in_that_gap": [{"eV": -4.08, "state": "filled", "states_on_the_near_atoms": 1.8, "mostly_on": ["Si257", "Si281", "O265", "O254"]}], "bader_electrons_gained_by_the_electrode": 0.02, "bader_charges": {"Si257": 2.47, "Si281": 2.54}, "their_changes_from_the_clean_stack": {"Si257": -0.86, "Si281": -0.79}, "spin_on_the_near_atoms_muB": 0.0, "shift_of_the_oxide's_bands_eV_by_distance_from_that_interface": {"5 Å": 0.04, "9 Å": 0.03, "13 Å": 0.02, "16 Å": 0.02, "18 Å": 0.01}}, "LAK": {"oxide_edges_nearest_the_defect_in_the_clean_stack_eV": {"valence": -3.97, "conduction": 2.24}, "those_edges_as_the_layer_of_defects_shifts_them_eV": {"valence": -3.94, "conduction": 2.28}, "peaks_that_it_adds_in_that_gap": [{"eV": -3.6, "state": "filled", "states_on_the_near_atoms": 1.5, "mostly_on": ["Si257", "Si281", "O265", "O254"]}], "bader_electrons_gained_by_the_electrode": 0.02, "bader_charges": {"Si257": 2.49, "Si281": 2.56}, "their_changes_from_the_clean_stack": {"Si257": -0.88, "Si281": -0.81}, "spin_on_the_near_atoms_muB": 0.0, "shift_of_the_oxide's_bands_eV_by_distance_from_that_interface": {"5 Å": 0.04, "9 Å": 0.01, "13 Å": 0.0, "16 Å": 0.0, "18 Å": 0.0}}, "r²SCAN": {"oxide_edges_nearest_the_defect_in_the_clean_stack_eV": {"valence": -3.85, "conduction": 2.51}, "those_edges_as_the_layer_of_defects_shifts_them_eV": {"valence": -3.82, "conduction": 2.54}, "peaks_that_it_adds_in_that_gap": [{"eV": -3.44, "state": "filled", "states_on_the_near_atoms": 1.6, "mostly_on": ["Si257", "Si281", "O265", "O254"]}], "bader_electrons_gained_by_the_electrode": 0.02, "bader_charges": {"Si257": 2.47, "Si281": 2.54}, "their_changes_from_the_clean_stack": {"Si257": -0.87, "Si281": -0.8}, "spin_on_the_near_atoms_muB": 0.0, "shift_of_the_oxide's_bands_eV_by_distance_from_that_interface": {"5 Å": 0.03, "9 Å": 0.01, "13 Å": -0.01, "16 Å": 0.0, "18 Å": 0.0}}}, "run_times": ["search of the defect's forms with the learned potential PET-MAD, 5 runs (310 to 312 atoms): 145 to 648 s each on 16 vCPUs (AMD EPYC).", "relaxation with r²SCAN, 16 runs (310 to 312 atoms): 142 to 713 s each on 16 vCPUs (AMD EPYC).", "single point with r²SCAN, 12 runs (310 to 312 atoms): 432 to 1,426 s each on 32 vCPUs (AMD EPYC, Intel Xeon).", "relaxation with r²SCAN, 7 runs (310 atoms): 588 to 2,684 s each on 32 vCPUs (AMD EPYC, Intel Xeon).", "relaxations with a learned potential, and not DFT, 5 runs (310 to 312 atoms): 9 to 16 s each on one shared H100.", "single point with HSE06, 2 runs (311 atoms): 339 to 355 s each on one H100.", "relaxation with HSE06 (311 atoms): 56 s on one H100.", "single point with HSE06, 5 runs (310 to 312 atoms): 262 to 483 s each on one H200.", "relaxation with HSE06, 2 runs (310 atoms): 53 to 69 s each on one H200.", "single point with LAK, 6 runs (310 to 312 atoms): 738 to 1,534 s each on 32 vCPUs (AMD EPYC).", "survey of an interstitial's places with the learned potential PET-MAD, 2 runs (312 atoms): 137 to 144 s each on 16 vCPUs (AMD EPYC).", "single point with PBEsol, 5 runs (310 to 312 atoms): 500 to 1,043 s each on 32 vCPUs (AMD EPYC)."]}